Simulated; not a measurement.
{"molecule": "CoCp(C2Me2)(CO)", "what": "The cross section and rate for the ionisation of (2-butyne)(carbonyl)(cyclopentadienyl)cobalt by electrons, with its polarisability, in the gas", "formula": "C10H11CoO", "ligands": {"Cp": "cyclopentadienyl", "C2Me2": "2-butyne", "CO": "carbonyl"}, "about": "Each species is calculated as one molecule in vacuum, in its lowest form found. Molecules are chosen to fill series, and some have never been made.", "series": ["The ions of MCp(C2Me2)(CO), in the gas", "The ions of CoCp(CO)L (L neutral), in the gas"], "method": {"structure": "The lowest form found of the neutral, a singlet, from starts that the learned potential OrbMol-v2 proposed. It was relaxed in ωB97X-D3(BJ), in PySCF.", "cross_section": "The binary-encounter-Bethe (BEB) model of Kim and Rudd (Phys. Rev. A 50, 3954), a formula with no fitted constant, on the binding and kinetic energies of Hartree–Fock orbitals from PySCF 2.15.1. Those are in def2-TZVP. The level with the largest share (84%) of the orbital that ωB97X-D3(BJ)'s ion lacks is moved to ωB97M-V's vertical ionisation energy, as is any that lies above that, and the others keep Hartree–Fock's energies, which are often too deep. The rates depend strongly on those levels, so they're rougher than the peak. It's the total over all the ions that a collision gives, but leaves out excitation followed by autoionisation. Orbitals of like energies are listed together. Atoms beyond Ne have that basis uncontracted, and SBKJC core potentials, after Huo and Kim (Chem. Phys. Lett. 319, 576). Ionisation from those cores is left out.", "on_G₀W₀'s_levels": "The same sum, on ωB97X-D3(BJ)'s orbitals in that basis, with their binding energies from PySCF's G₀W₀ (density-fitted, by analytic continuation), and with no level moved. Each estimates a band of the photoelectron spectrum, without spin–orbit coupling, though beyond about 20 eV a real band often breaks up into satellites. Levels that DFT puts deeper than 40 eV only keep DFT's energies, and are marked so. A level's make-up is Löwdin's, in the free atoms' orbitals.", "dipole_and_polarisability": "ωB97M-V without its VV10 term, in PySCF, with all electrons in x2c-TZVPPall and diffuse functions. The polarisability is the electronic part alone, from the dipole in small static fields."}, "checks_against_measurements": ["On 1 measured peak cross section of a transition metal's compound, BEB on Hartree–Fock's levels is off by 0.30 Å² (2.0%), but that is too few to judge. BEB on G₀W₀'s levels is off by 9.7%.", "The rates, and the cross sections away from the peak, aren't checked.", "On 23 measured first photoelectron bands of transition metals' compounds (mostly closed shells), G₀W₀ is off by a mean of 0.25 eV (2.6%) and at most 0.7 eV, which passes the limit of 5% that was set beforehand. Their deeper levels aren't checked.", "On 16 measured polarisabilities (of hydrides, halides, three metallocenes and OsO4), ωB97M-V is off by a mean of 0.31 Å³ (3.6%), which passes the limit of 6% that was set beforehand, as do its trends. It had no case like this one, so this counts as unchecked."], "doubts": ["Some of these results are doubtful; see the notes after them."], "vertical_ionisation_energy_eV": {"ωB97M-V": 6.84, "PBE0-D3(BJ)": 6.8, "r²SCAN-D4": 7.01, "B2GP-PLYP-D3(BJ)": 7.7}, "Hartree–Fock_orbitals_[binding_eV,kinetic_eV,electrons]": [[7.7, 60.4, 2], [8.7, 45.5, 2], [9.9, 43.2, 2], [10.6, 117.8, 2], [10.8, 42.2, 2], [12.0, 183.6, 2, "moved to the ionisation energy"], [12.1, 173.9, 2], [14.0, 76.4, 2], [14.2, 40.0, 4], [14.7, 116.7, 2], [14.9, 46.1, 2], [15.3, 36.6, 2], [15.5, 27.3, 4], [15.8, 30.7, 2], [16.1, 35.7, 2], [16.2, 31.3, 2], [17.1, 56.7, 4], [17.8, 50.7, 2], [17.9, 39.1, 2], [19.4, 34.6, 2], [20.1, 37.0, 4], [21.7, 68.5, 2], [25.0, 40.7, 2], [26.1, 41.7, 4], [27.0, 36.2, 2], [29.1, 42.1, 2], [31.9, 38.5, 2], [40.6, 77.4, 2], [79.6, 114.7, 6], [122.7, 60.5, 2], [306.0, 435.9, 20], [561.7, 794.4, 2]], "BEB_cross_section_Å²": {"8 eV": 0.133, "10 eV": 0.814, "12 eV": 1.96, "15 eV": 3.81, "20 eV": 8.4, "30 eV": 16.1, "50 eV": 23.4, "70 eV": 25.4, "100 eV": 25.4, "200 eV": 21.2, "500 eV": 13.1, "1000 eV": 8.09}, "its_peak": {"eV": 84, "Å²": 25.7}, "BEB_rate_coefficient_for_Maxwellian_electrons_m³_per_s": {"kT = 2 eV": {"value": 1.1e-15, "with_the_methods'_highest_and_lowest_ionisation_energies": [9.6e-16, 1.1e-15]}, "kT = 3 eV": {"value": 6.3e-15, "with_the_methods'_highest_and_lowest_ionisation_energies": [6e-15, 6.4e-15]}, "kT = 5 eV": {"value": 3.4e-14, "with_the_methods'_highest_and_lowest_ionisation_energies": [3.3e-14, 3.4e-14]}, "kT = 10 eV": {"value": 1.7e-13, "with_the_methods'_highest_and_lowest_ionisation_energies": [1.7e-13, 1.7e-13]}}, "on_G₀W₀'s_levels": {"G₀W₀_levels_[binding_eV,kinetic_eV,electrons,make-up]": [[7.1, 86.0, 2, "60% C 2p, 28% Co 3d"], [7.4, 176.1, 2, "81% Co 3d"], [7.5, 102.3, 2, "56% C 2p, 34% Co 3d"], [7.8, 171.8, 2, "83% Co 3d"], [9.3, 96.0, 2, "54% C 2p, 41% Co 3d"], [9.4, 51.2, 2, "80% C 2p"], [10.0, 121.9, 2, "53% Co 3d, 32% C 2p"], [10.2, 62.6, 2, "67% C 2p, 20% Co 3d"], [13.1, 37.9, 6, "76% C 2p"], [13.7, 35.8, 2, "71% C 2p, 23% H 1s"], [14.0, 36.8, 2, "67% C 2p, 28% H 1s"], [14.4, 27.9, 4, "62% C 2p, 34% H 1s"], [14.6, 36.1, 6, "66% C 2p"], [15.1, 52.6, 4, "58% O 2p, 34% C 2p"], [15.2, 46.7, 2, "46% C 2p, 23% O 2p"], [16.0, 39.5, 2, "59% C 2p"], [17.5, 29.0, 2, "54% C 2p, 29% H 1s"], [18.0, 38.5, 4, "46% C 2p, 25% C 2s"], [18.3, 65.5, 2, "41% O 2p, 24% C 2s"], [21.7, 42.1, 2, "39% C 2p, 38% C 2s"], [22.5, 42.9, 4, "55% C 2s, 30% C 2p"], [23.5, 37.2, 2, "53% C 2s, 26% H 1s"], [24.7, 42.7, 2, "75% C 2s"], [27.0, 39.1, 2, "62% C 2s, 25% C 2p"], [34.0, 78.4, 2, "58% O 2s"], [68.0, 114.4, 6, "99% Co 3p", "DFT's"], [106.0, 60.2, 2, "96% Co 3s", "DFT's"], [280.1, 435.4, 20, "99% C 1s", "DFT's"], [524.6, 793.7, 2, "100% O 1s", "DFT's"]], "BEB_cross_section_Å²": {"8 eV": 0.222, "10 eV": 1.12, "12 eV": 2.47, "15 eV": 4.89, "20 eV": 10.8, "30 eV": 19.8, "50 eV": 27.7, "70 eV": 29.8, "100 eV": 29.6, "200 eV": 24.5, "500 eV": 15.0, "1000 eV": 9.29}, "its_peak": {"eV": 81, "Å²": 30.0}, "BEB_rate_coefficient_for_Maxwellian_electrons_m³_per_s": {"kT = 2 eV": 1.4e-15, "kT = 3 eV": 8.2e-15, "kT = 5 eV": 4.4e-14, "kT = 10 eV": 2.1e-13}, "agreement": "Its first level, at 7.10 eV, is 4% above ωB97M-V's vertical ionisation energy. Its peak is 17% above that on Hartree–Fock's levels, and its rate at kT = 3 eV is 29% above theirs."}, "in_ωB97M-V": {"dipole_moment_D": 1.43, "mean_polarisability_Å³": 21.1}, "atoms_in_ωB97X-D3(BJ)_Å": "Co 0.000 0.000 0.000; C 1.407 1.315 0.843; C 0.562 0.809 1.860; C -0.789 1.178 1.555; C -0.791 1.917 0.346; C 0.564 1.965 -0.116; H 2.489 1.209 0.781; H 0.874 0.217 2.721; H -1.664 0.912 2.147; H -1.657 2.344 -0.155; H 0.904 2.447 -1.034; C -2.633 -1.727 0.161; C -1.172 -1.572 0.319; C 0.012 -1.897 0.588; C 1.131 -2.763 1.015; H -2.962 -2.731 0.474; H -3.172 -0.977 0.761; H -2.926 -1.576 -0.890; H 1.673 -2.311 1.860; H 0.770 -3.758 1.321; H 1.855 -2.891 0.195; C 0.261 -0.441 -1.670; O 0.427 -0.752 -2.761", "notes_on_the_results": {"doubts": ["The double hybrid lies 0.69 eV outside the other functionals' range for the vertical ionisation energy. Either side may be wrong, as where one determinant describes a species badly."]}, "run_times": ["ωB97X-D3(BJ) relaxations of a neutral species, with its vibrations, and its single points in four functionals and with spin–orbit coupling, and its ions at that structure, its Hartree–Fock orbitals and its dipole in small fields, in PySCF (23 atoms): 1,486 s on 16 vCPUs (Intel Xeon).", "ωB97X-D3(BJ) single points of a neutral and its cation, with the neutral's Hartree–Fock orbitals and G0W0 levels, in PySCF (23 atoms): 288 s on 16 vCPUs (Intel Xeon)."]}